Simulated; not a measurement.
{"title": "H* + H* → H₂(g), with one atom from each of two neighbouring top atoms that aren't dimerised (GeH–H and GeH–H) on H-covered Si(001)-2×1, with its top layer of Ge", "sort": "recombinative desorption", "process": "epitaxy on Si from the vapour, or its doping, pretreatment or contamination", "equation": "H* + H* → H₂(g)", "surface": "H-covered Si(001)-2×1, with its top layer of Ge: rows of dimers, of which one in eight is opened into two units like those of the dihydride. Each dangling bond bears H. The site is two neighbouring top atoms that aren't dimerised (Ge and Ge), which each bear H. Each also has an outer H. In this step one atom leaves each of the two, so that they can dimerise. Both can instead leave one of them, which for H₂ on Si has a far lower barrier, so this needn't be the face's own. In the equation, * marks a group on the surface.", "series": [{"series": "recombinative desorption, as the site changes (reaction: H* + H* → H₂(g); crystal: Si; face: (001)-2×1; cover of the other sites: H; top layers: with its top layer of Ge)", "what_changes": "the site", "here": "with one atom from each of two neighbouring top atoms that aren't dimerised (GeH–H and GeH–H)"}, {"series": "recombinative desorption, as the top layers change (reaction: H* + H* → H₂(g); crystal: Si; face: (001)-2×1; cover of the other sites: H; site: two neighbouring top atoms that aren't dimerised)", "what_changes": "the top layers", "here": "with its top layer of Ge, with one atom from each of two neighbouring top atoms that aren't dimerised (GeH–H and GeH–H)"}, {"series": "recombinative desorption, as the reaction changes (crystal: Si; face: (001)-2×1; cover of the other sites: H; site: two neighbouring top atoms that aren't dimerised; top layers: with its top layer of Ge)", "what_changes": "the reaction", "here": "H* + H* → H₂(g), with one atom from each of two neighbouring top atoms that aren't dimerised (GeH–H and GeH–H)"}], "method": {"slab": "The slab has 7 atomic layers, and was built at the bulk's r²SCAN+rVV10 lattice constants. Its lowest two layers are held, as is the underside's ending of H. The top's reconstruction and cover were chosen, and weren't tested against others. For this record DFT relaxed all but the 64 held atoms of the slab's 162 (Ge₁₆Si₉₆H₅₀), in a periodic cell of 15.37 by 15.37 Å at 90° (2.36 nm²) that is 27.5 Å high.", "dft": "Plane-wave PAW DFT in our DFT code, with a cutoff of 510 eV (around which the plane waves fade out), the single k-point (0.25, 0.25), Gaussian smearing of 0.02 eV and a dipole correction. Each gas is one molecule in a box, at the same cutoff. Structures were converged on r²SCAN+rVV10's own forces, to 0.03 eV/Å unless a doubt says otherwise, by our optimiser, in which a learned potential only chooses the next point. Each energy is then a single point with a search for lower electronic states, magnetic ones included. The values in HSE06-D3(BJ), rev-vdW-DF2 and RPBE are such single points on r²SCAN+rVV10's structures, and not those methods' own minima or saddles. RPBE has no dispersion term, so can put a state that dispersion binds, as it does a large adsorbed molecule, far too high.", "search": "Paths were searched with the potential PET-MAD (PET-MAD-S 1.6, learned from r²SCAN without spin), with D3(BJ) added. From 1 choice of reacting atoms it relaxed 95 poses with the bonds half made, tried to climb from 2 of them to saddles, and drove the bonds from 10 other starts, and found 11 paths, repeats included. 2 of the lowest paths were then tried in DFT. The record gives one that runs downhill from the gas if there is one, and otherwise the lowest, preferring those without side reactions. Each saddle has a negative curvature in DFT, and was followed down on both sides. A lower path, or another reaction altogether, may exist.", "clusters": "A value “on a cluster” is the slab's in HSE06-D3(BJ), plus the named method's less HSE06-D3(BJ)'s on H16Ge2Si7, which is cut from each structure around the reacting atoms, with H on its 12 cut bonds. A gas is its own cluster. Those runs are our DFT code's, all-electron and scalar-relativistic, with the functionals in x2c-TZVPPall with added diffuse functions, and with no counterpoise correction. CCSD(T) is on restricted Hartree–Fock orbitals, with a frozen core and frozen natural orbitals, in x2c-TZVPPall, and MP2 adds the step to x2c-QZVPPall with diffuse functions, without extrapolating. Whatever the cluster leaves out, such as most of a molecule's binding by dispersion, stays the hybrid's. As a test of the cut, the change from r²SCAN+rVV10 to HSE06-D3(BJ) in the barrier differs by 0.01 eV between cluster and slab, or 0% of that value.", "zero_point_terms": "They are harmonic, from the vibrations of 10 atoms at and around the reacting bonds, with all the others held. Each is for r²SCAN+rVV10's own states, and needn't suit a method whose value is between others."}, "known_errors": ["This sort of step missed our check against measurements. Against 6 measured barriers to the desorption of H₂ from Si, Ge and diamond, and of HCl and HBr from Ge, with zero-point terms added and the lowest of our mechanisms for each, r²SCAN+rVV10 was off by 0.33 eV on average (15% of their mean size), and too high in 4. On the same structures the error was 0.34 eV (15%) in HSE06-D3(BJ), 0.43 eV (19%) in rev-vdW-DF2, 0.49 eV (21%) in RPBE. Of 8 differences over 0.3 eV between those cases, r²SCAN+rVV10 had the right sign in 8, and was off by 0.63 eV (39%) on average. Most of the references rest on desorption peaks with an assumed prefactor, and are uncertain by about 15%. The largest misses, on diamond, are each for one mechanism. ", "In 94 random steps of this kind, a second search with two to four times the tries found a path more than 0.1 eV lower, or one with no barrier, in 6, where barriers averaged 1.0 eV. Six slower ones hadn't ended, and neither search can find a mechanism that wasn't among its routes.", "On our structures, mostly of non-metals, VASP's single points repeated 133 of r²SCAN+rVV10's barriers to 0.008 eV on average (1% of their mean size), and 159 reaction energies to 0.012 eV (1%). A finer k-mesh moved such values by under 0.01 eV on average (under 1%), and by 0.17 eV at most.", "Energies are electronic ones, extrapolated to no smearing, with no zero-point, thermal or entropy terms and no spin–orbit coupling. They hold for this slab and coverage, and the slab's size wasn't varied for this case."], "reacting_bonds": {"site_and_mechanism": "the two groups join and leave", "bonds_to_form": ["H161–H162"], "bonds_to_break": ["Ge11–H161", "Ge12–H162"], "pairs_that_the_search_drew_together": ["Ge11–Ge12"]}, "outcome": "One saddle was found on the path.", "values": [{"quantity": "barrier", "definition": "The energy of the saddle less that of the surface before the step.", "eV": {"r²SCAN+rVV10": 2.23, "CCSD(T) on a cluster": 2.38, "HSE06-D3(BJ)": 2.19, "rev-vdW-DF2": 1.93, "RPBE": 1.93, "ωB97M-V on a cluster": 2.25}, "agreement": "The slab's 3 methods with dispersion span 0.30 eV, or 13% of r²SCAN+rVV10's value.", "zero_point_term_to_add_eV": {"r²SCAN+rVV10": -0.09}}, {"quantity": "reverse barrier", "definition": "The energy of the saddle less that of the path's end.", "eV": {"r²SCAN+rVV10": 2.32, "CCSD(T) on a cluster": 2.47, "HSE06-D3(BJ)": 2.27, "rev-vdW-DF2": 2.09, "RPBE": 2.27, "ωB97M-V on a cluster": 2.28}, "agreement": "The slab's 3 methods with dispersion span 0.23 eV, or 10% of r²SCAN+rVV10's value.", "zero_point_term_to_add_eV": {"r²SCAN+rVV10": 0.0}}, {"quantity": "reaction energy", "definition": "The energy of the products apart less that of the surface before the step. It's negative where the step releases energy. The surface after was relaxed from this path's end, and may not be in its lowest form.", "eV": {"r²SCAN+rVV10": -0.06, "CCSD(T) on a cluster": -0.04, "HSE06-D3(BJ)": -0.02, "rev-vdW-DF2": -0.13, "RPBE": -0.36, "ωB97M-V on a cluster": 0.01}, "agreement": "The slab's 3 methods with dispersion agree on the sign, and span 0.11 eV. RPBE, without dispersion, has the same sign as r²SCAN+rVV10.", "zero_point_term_to_add_eV": {"r²SCAN+rVV10": -0.13}}, {"quantity": "reaction energy before anything leaves", "definition": "The energy of the path's end less that of the surface before the step.", "eV": {"r²SCAN+rVV10": -0.09, "CCSD(T) on a cluster": -0.09, "HSE06-D3(BJ)": -0.08, "rev-vdW-DF2": -0.17, "RPBE": -0.34, "ωB97M-V on a cluster": -0.04}, "agreement": "The slab's 3 methods with dispersion agree on the sign, and span 0.09 eV. RPBE, without dispersion, has the same sign as r²SCAN+rVV10.", "zero_point_term_to_add_eV": {"r²SCAN+rVV10": -0.09}}, {"quantity": "desorption energy of what leaves", "definition": "The energy of the products apart less that of the path's end. It includes the surface's relaxation afterwards, and no barrier to it was searched for.", "eV": {"r²SCAN+rVV10": 0.03, "CCSD(T) on a cluster": 0.05, "HSE06-D3(BJ)": 0.06, "rev-vdW-DF2": 0.04, "RPBE": -0.02, "ωB97M-V on a cluster": 0.05}, "agreement": "The slab's 3 methods with dispersion agree on the sign, and span 0.03 eV.", "zero_point_term_to_add_eV": {"r²SCAN+rVV10": -0.05}}], "rate_constants": {"about": "log₁₀ of rates in s⁻¹ over one saddle at one site, by harmonic transition-state theory. Each takes its method's energies, and r²SCAN+rVV10's quantum vibrations of the atoms that the zero-point terms cover, with those under 50 cm⁻¹ raised to that. The spread is that of the methods with dispersion. It isn't the whole error, since tunnelling, other paths, anharmonic motion and the other atoms' entropy are left out. None is given where a barrier is too low for the theory, or from a molecule that the method binds by under 3kT. They haven't been checked against measurements, and aren't rates of growth or etching.", "tables": [{"of": "From the surface before the step over the saddle.", "rates": [{"celsius": 400, "log10_per_second": {"r²SCAN+rVV10": -2.4, "CCSD(T) on a cluster": -3.5, "HSE06-D3(BJ)": -2.0, "rev-vdW-DF2": -0.1, "RPBE": -0.1, "ωB97M-V on a cluster": -2.5}, "spread_in_decades": 3.4}, {"celsius": 600, "log10_per_second": {"r²SCAN+rVV10": 1.5, "CCSD(T) on a cluster": 0.6, "HSE06-D3(BJ)": 1.7, "rev-vdW-DF2": 3.2, "RPBE": 3.2, "ωB97M-V on a cluster": 1.4}, "spread_in_decades": 2.6}, {"celsius": 800, "log10_per_second": {"r²SCAN+rVV10": 3.9, "CCSD(T) on a cluster": 3.1, "HSE06-D3(BJ)": 4.1, "rev-vdW-DF2": 5.3, "RPBE": 5.3, "ωB97M-V on a cluster": 3.8}, "spread_in_decades": 2.2}, {"celsius": 1000, "log10_per_second": {"r²SCAN+rVV10": 5.5, "CCSD(T) on a cluster": 4.9, "HSE06-D3(BJ)": 5.7, "rev-vdW-DF2": 6.7, "RPBE": 6.7, "ωB97M-V on a cluster": 5.5}, "spread_in_decades": 1.8}]}]}, "states": {"about": "All of these are r²SCAN+rVV10's, unless a key names another method. An atom's number is its place in the cell, and a bonded neighbour is any atom within about 1.3 times the sum of the covalent radii, which at a saddle can be a mere contact. Energies count from the surface before the step, with any arriving gas far away. An imaginary wavenumber is from DFT's curvature along a direction that the optimiser's model gave, so its size is a lower limit. Stiff vibrations are the harmonic ones above 1300 cm⁻¹, of the atoms around the reacting bonds alone. Bader's charges are left out where their basins were doubtful, and on a slab with covalent bonds between like atoms, where their signs can mislead. Löwdin's are on another scale, and are too positive by the electrons that their orbitals miss, as their mean shows. A slab's gap and edges are those of the whole thin slab at its k-points, surface states and underside included, so they aren't the material's own. Those points omit Γ, so they can overstate even the slab's gap, and serve only to compare states. Where a molecule has no bound empty level, its LUMO is a state of its box. The dipole is the whole cell's, and is positive where its positive end is on top.", "in_order": [{"state": "the surface before the step", "is": "a minimum", "energy_eV": 0.0, "lengths_Å": {"H161–H162": 2.17, "Ge11–H161": 1.53, "Ge12–H162": 1.53, "Ge11–Ge12": 4.14}, "stiff_vibrations_per_cm": [2081, 2081, 2106, 2121], "bonded_neighbours_Å": {"Ge11": "H161 1.53, H145 1.53, Si27 2.37, Si23 2.37", "Ge12": "H162 1.53, H146 1.53, Si24 2.37, Si28 2.37", "H161": "Ge11 1.53", "H162": "Ge12 1.53"}, "loewdin_charges_e": {"Ge11": 0.12, "Ge12": 0.12, "H161": -0.03, "H162": -0.03, "mean of all atoms": 0.04}, "gap_eV": {"r²SCAN+rVV10": 2.02, "HSE06-D3(BJ)": 2.48}, "band_edges_from_the_vacuum_eV": {"r²SCAN+rVV10": {"highest_filled": -5.31, "lowest_empty": -3.29}, "HSE06-D3(BJ)": {"highest_filled": -5.54, "lowest_empty": -3.06}}, "dipole_e_Å": 0.24}, {"state": "the path's start", "is": "a minimum", "energy_eV": 0.0, "lengths_Å": {"H161–H162": 2.17, "Ge11–H161": 1.53, "Ge12–H162": 1.53, "Ge11–Ge12": 4.14}}, {"state": "the saddle", "is": "a saddle", "energy_eV": 2.23, "lengths_Å": {"H161–H162": 0.78, "Ge11–H161": 2.64, "Ge12–H162": 2.15, "Ge11–Ge12": 3.75}, "angles_deg": {"Ge11–H161–H162": 178, "Ge12–H162–H161": 83}, "imaginary_wavenumber_per_cm": 477, "stiff_vibrations_per_cm": [1905, 2034, 3726], "bonded_neighbours_Å": {"Ge11": "H145 1.57, Si27 2.40, Si23 2.40", "Ge12": "H146 1.54, Si24 2.35, Si28 2.35", "H161": "H162 0.78", "H162": "H161 0.78"}, "loewdin_charges_e": {"Ge11": -0.3, "Ge12": 0.35, "H161": 0.1, "H162": 0.07, "mean of all atoms": 0.04}, "gap_eV": {"r²SCAN+rVV10": 0.99, "HSE06-D3(BJ)": 1.42}, "dipole_e_Å": 0.28}, {"state": "the path's end", "is": "a minimum", "energy_eV": -0.09, "lengths_Å": {"H161–H162": 0.74, "Ge11–H161": 3.84, "Ge12–H162": 4.12, "Ge11–Ge12": 2.49}, "stiff_vibrations_per_cm": [2061, 2073, 4403], "bonded_neighbours_Å": {"Ge11": "H145 1.54, Si23 2.38, Si27 2.38, Ge12 2.49", "Ge12": "H146 1.53, Si24 2.38, Si28 2.38, Ge11 2.49", "H161": "H162 0.74", "H162": "H161 0.74"}, "loewdin_charges_e": {"Ge11": 0.05, "Ge12": 0.05, "H161": 0.03, "H162": 0.04, "mean of all atoms": 0.04}, "gap_eV": {"r²SCAN+rVV10": 2.01, "HSE06-D3(BJ)": 2.47}, "dipole_e_Å": 0.25}, {"state": "the surface after the step", "is": "a minimum", "lengths_Å": {"Ge11–Ge12": 2.49}, "stiff_vibrations_per_cm": [2063, 2068], "bonded_neighbours_Å": {"Ge11": "H145 1.54, Si23 2.38, Si27 2.38, Ge12 2.49", "Ge12": "H146 1.54, Si24 2.38, Si28 2.38, Ge11 2.49"}, "loewdin_charges_e": {"Ge11": 0.05, "Ge12": 0.05, "mean of all atoms": 0.04}, "gap_eV": {"r²SCAN+rVV10": 2.01, "HSE06-D3(BJ)": 2.47}, "band_edges_from_the_vacuum_eV": {"r²SCAN+rVV10": {"highest_filled": -5.29, "lowest_empty": -3.28}, "HSE06-D3(BJ)": {"highest_filled": -5.52, "lowest_empty": -3.05}}, "dipole_e_Å": 0.25}, {"state": "the leaving gas", "is": "a molecule of H₂", "lengths_Å": {"H161–H162": 0.74}, "stiff_vibrations_per_cm": [4430], "bonded_neighbours_Å": {"H161": "H162 0.74", "H162": "H161 0.74"}, "loewdin_charges_e": {"H161": 0.04, "H162": 0.04, "mean of all atoms": 0.04}, "homo_lumo_gap_eV": {"r²SCAN+rVV10": 10.91, "HSE06-D3(BJ)": 11.49}}]}, "structures": {"about": "Positions in Å of the reacting groups and the atoms that hold them, with the vacuum along +z. The slab is periodic in its plane, so two bonded atoms may be printed a cell apart. The minima and saddles are r²SCAN+rVV10's.", "the path's start": "Ge11 7.54 7.69 15.14; Ge12 11.68 7.69 15.14; Si23 7.74 5.76 13.77; Si24 11.48 5.76 13.77; Si27 7.74 9.61 13.77; Si28 11.48 9.61 13.77; H145 6.13 7.69 15.75; H146 13.09 7.69 15.75; H161 8.53 7.69 16.31; H162 10.69 7.69 16.31", "the saddle": "Ge11 8.14 7.69 15.37; Ge12 11.85 7.69 14.83; Si23 7.75 5.89 13.83; Si24 11.44 5.66 13.71; Si27 7.75 9.49 13.83; Si28 11.44 9.71 13.71; H145 6.70 7.69 16.00; H146 13.12 7.69 15.71; H161 10.49 7.69 16.56; H162 11.20 7.69 16.89", "the path's end": "Ge11 8.36 7.69 15.03; Ge12 10.85 7.68 15.04; Si23 7.79 5.76 13.76; Si24 11.43 5.77 13.76; Si27 7.79 9.61 13.76; Si28 11.43 9.61 13.77; H145 7.78 7.67 16.46; H146 11.43 7.67 16.46; H161 9.51 9.61 18.15; H162 10.09 10.04 18.33"}, "run_times": ["relaxations with the learned potential PET-MAD and D3(BJ) (162 atoms): 29 s on 8 vCPUs (Intel Xeon).", "search for the step's paths with the learned potential PET-MAD and D3(BJ) (162 atoms): 954 s on 16 vCPUs (AMD EPYC).", "r²SCAN+rVV10 relaxation in our DFT code, with the learned potential PET-MAD choosing the steps, 2 runs (160 to 162 atoms): 69 s each on 16 vCPUs (AMD EPYC).", "r²SCAN+rVV10 single point in our DFT code, with a search for lower electronic states, 6 runs (160 to 162 atoms): 172 to 440 s each on 16 vCPUs (AMD EPYC).", "r²SCAN+rVV10 search for saddles and their ends in our DFT code, with the learned potential PET-MAD choosing the steps (162 atoms): 2,089 s on 16 vCPUs (AMD EPYC).", "r²SCAN+rVV10 relaxation of a molecule in our DFT code, with the learned potential PET-MAD choosing the steps (2 atoms): 24 s on 8 vCPUs (AMD EPYC).", "r²SCAN+rVV10 single point of a molecule in our DFT code, with a search for lower electronic states (2 atoms): 18 s on 8 vCPUs (AMD EPYC).", "rev-vdW-DF2 single point of a molecule in our DFT code, with a search for lower electronic states (2 atoms): 12 s on 8 vCPUs (AMD EPYC).", "RPBE single point of a molecule in our DFT code, with a search for lower electronic states (2 atoms): 9 s on 8 vCPUs (AMD EPYC).", "HSE06-D3(BJ) single point of a molecule in our DFT code, with a search for lower electronic states (2 atoms): 16 s on 8 vCPUs (AMD EPYC).", "rev-vdW-DF2 single point in our DFT code, with a search for lower electronic states (162 atoms): 97 s on 16 vCPUs (AMD EPYC).", "RPBE single point in our DFT code, with a search for lower electronic states (162 atoms): 94 s on 16 vCPUs (AMD EPYC).", "HSE06-D3(BJ) single point in our DFT code, with a search for lower electronic states (162 atoms): 23 s on one H200.", "rev-vdW-DF2 single points on 3 structures in our DFT code, with a search for lower electronic states (162 atoms): 279 s on 16 vCPUs (AMD EPYC).", "RPBE single points on 3 structures in our DFT code, with a search for lower electronic states (162 atoms): 220 s on 16 vCPUs (AMD EPYC).", "HSE06-D3(BJ) single points on 3 structures in our DFT code, with a search for lower electronic states (162 atoms): 71 s on one H200.", "r²SCAN+rVV10 force constants by finite differences in our DFT code, 4 runs (160 to 162 atoms): 805 to 1,101 s each on 16 vCPUs (AMD EPYC).", "r²SCAN+rVV10 force constants by finite differences in our DFT code (2 atoms): 25 s on 8 vCPUs (AMD EPYC).", "single points of a molecule or a capped cluster in HSE06-D3(BJ), ωB97M-V, r²SCAN+rVV10, in a triple-zeta basis, in our DFT code, 5 runs (2 to 25 atoms): 5 to 48 s each on 8 vCPUs (AMD EPYC).", "CCSD(T) of a molecule or a capped cluster in a triple-zeta basis, with MP2 in a quadruple-zeta one, in our DFT code, 4 runs (23 to 25 atoms): 166 to 183 s each on 32 vCPUs (AMD EPYC).", "CCSD(T) of a molecule or a capped cluster in a triple-zeta basis, with MP2 in a quadruple-zeta one, in our DFT code (2 atoms): 6 s on 8 vCPUs (AMD EPYC)."]}